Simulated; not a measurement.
{"formula": "ScI3", "space_group": "R-3", "property": "point defect", "of": {"defect": "interstitial Sc"}, "method": {"name": "r²SCAN+rVV10 supercell at one k-point, searched from several starting structures in PBEsol, corrected for its size, and set against HSE06's band edges", "program": "VASP 6.6.1, with our DFT code for the band edges and the permittivity, and pydefect 0.10.1 for the correction"}, "notes": ["Charges from +3 to −3 were calculated, in a supercell of 48 atoms whose images lie 12.9 Å apart. There, at one mean-value k-point, away from Γ, VASP relaxed 23 defect structures with PBEsol, and then, with r²SCAN+rVV10, the best at each charge that the defect held. A relaxation stops, often at its first step in the second functional, once it is predicted to gain under 4 meV more in the first or 8 meV in the second, and that gain is counted. One that runs out of steps may have up to 50 meV left. The size correction (after Kumagai and Oba) uses a static permittivity of 5.0 to 10.1 by axis.", "Where Sc has a partly filled d or f shell, its levels are less sure, since r²SCAN misplaces such a shell.", "The remaining notes are on the crystal's structure and ground state.", "The gap of a halide in r²SCAN+rVV10 is typically 25 to 35% too narrow, by our tests.", "With spin–orbit coupling a gap in r²SCAN+rVV10 is usually too narrow, so it needn't be nearer the real one than the gap without."], "caution": "Some of these results are doubtful; see the notes after them.", "structure": {"cell": {"a": 7.173, "c": 20.402}, "sites": [["Sc", "6c", 0, 0, 0.1664], ["I", "18f", 0.0007, 0.3459, 0.4182]], "relaxed_in": "r²SCAN+rVV10", "starting_structure": "a calculated one from the Materials Cloud three-dimensional crystals database, as copied in the data set Massive Atomic Diversity"}, "values": {"host_band_gap_eV": 3.04, "stable_charges": [3, 2, 1, 0], "further_charges_may_be_stable": true, "transition_levels": [{"charges": "+3/+2", "above_valence_band_eV": 1.4, "below_conduction_band_eV": 1.64}, {"charges": "+2/+1", "above_valence_band_eV": 1.97, "below_conduction_band_eV": 1.07}, {"charges": "+1/0", "above_valence_band_eV": 2.31, "below_conduction_band_eV": 0.73}], "formation_energy_with_fermi_level_at_valence_band_top_eV": {"+3": -5.58, "+2": -4.18, "+1": -2.21, "0": 0.11}, "formation_energy_with_fermi_level_in_mid_gap_eV": -1.14, "growth_for_these_energies": {"favours_the_defect": "most", "chemical_potentials_from_elements_at_0_K_eV": {"Sc": -0.32}, "in_equilibrium_with": ["solid Sc₁₂I₂₅ from the Materials Project"]}, "opposite_growth": {"chemical_potentials_from_elements_at_0_K_eV": {"Sc": -2.57}, "in_equilibrium_with": ["I₂ gas at 1000 K and 1 bar"], "adds_to_formation_energy_eV": 2.25}, "unpaired_electrons": {"+3": 0, "+2": 1, "+1": 2, "0": 3}, "capture_of_a_carrier": {"charge_before": 3, "captures": "electron", "zero_phonon_line_eV": 1.64, "relaxation_energy_eV": 0.15, "mean_phonon_energy_meV": 23, "huang_rhys_factor": 6.5, "classical_barrier_to_nonradiative_capture_eV": 3.82, "emission_peak_if_radiative_eV": 1.5, "emission_width_at_300_K_eV": 0.21}}, "ground_state": {"method": "r²SCAN+rVV10", "program": "our DFT code", "energy_above_hull_meV_per_atom": 0, "magnetic_order": "none"}, "notes_on_the_results": {"notes": ["Aligned by the mean electrostatic potential, HSE06's valence-band top lies 0.31 eV below r²SCAN+rVV10's, and its conduction-band bottom 0.40 eV above r²SCAN+rVV10's, whose gap is 2.33 eV with the supercell's settings. These values leave out spin–orbit coupling, which narrows the ground state's gap by 0.35 eV. Unless it is said below, a deep level stays put while those edges move, so its depth changes by that edge's shift.", "At a charge of +3, it has 6 I at 2.93 Å. At a charge of +2, with one unpaired electron and 64% of the atoms' spin on one Sc, it has 6 I at 2.97 Å. At a charge of +1, with two unpaired electrons and 39% of the atoms' spin on one Sc, it has 6 I at 2.98 Å. At a charge of 0, with three unpaired electrons, it has 6 I at 2.98 Å. At a charge of −1, it has 6 I at 2.98 Å.", "From its element at 0 K, whatever else that would form, it costs 0.32 eV less.", "At a charge of +3 the defect can capture an electron from the conduction-band bottom, which frees 1.64 eV. The atoms then move, by 1.8 amu^½ Å in mass-weighted distance, and give 0.15 eV to phonons, so the emission peaks at 1.50 eV. Of that relaxation, 0.05 eV is the correction for the cell's size, mostly for the ions' polarisation beyond it. The motion and its forces are only those within the cell. By the forces that set off that motion, the phonons' mean energy is 23 meV, and so the Huang–Rhys factor is 6.5. That makes the band 0.14 eV wide at half its height in the cold, and 0.21 eV at 300 K. The two states' parabolas cross 3.8 eV up, which is the classical barrier to capture without light. Any error in HSE06's gap passes into these energies. Stiff modes rule the phonons' mean energy, so the Huang–Rhys factor is a lower bound. The electron is taken from its band's edge, though by this method it first traps itself in this crystal, by 0.18 eV, which would lower the zero-phonon line by as much. In our tests in GaN, this method's emission peaks were 0.15 to 0.9 eV too low.", "At a charge of −1, but for the move of the conduction-band bottom to HSE06's, electrons are bound hardly more deeply than in the perfect crystal, if at all, and may lie on the host. So that charge isn't counted. Whether a charge more negative than 0 is stable isn't known, since that turns on an energy that this method can't give.", "These numbers aren't settled, and are only for information. With the Fermi level at the valence-band top, the formation energy came out at 3.12 eV at a charge of −1, 7.03 eV at −2 and 10.35 eV at −3. Counted from the valence-band top, the runs put the level (0/−1) at 3.02 eV.", "I₂ is taken as no richer than at 1000 K and 1 bar, and all else is at 0 K. With the Fermi level less than 2.21 eV above the valence-band top its energy is below zero, so it would form until it had pushed the Fermi level back.", "The size correction reaches 1.9 eV, so the energy at a charge of +3 is less sure. Each charge's spin was chosen at a k-point that splits degenerate levels, and in PBEsol unless another came close there, so a higher one may be the true one. Only the nearest neighbours are listed, so longer bonds may be left out. HSE06 often makes so wide a gap too narrow, by a few tenths of an eV or, in the widest, by over 2 eV, so levels may lie further from one edge or both than is given, and one just inside the true gap may be missed. The edges' error also passes into the formation energies of charged states, and of those with a shallow or localised carrier."], "on_the_method": {"known_error": "This sort of defect wasn't checked systematically, but donors' levels deeper than 0.1 eV were 0.4 eV from measured ones on average, and anion vacancies' 0.6 eV; formation energies were 0.5 eV off for Schottky and Frenkel pairs, nearly all in halides, and a like calculation of neutral oxygen vacancies was 0.8 eV off."}}, "run_times": {"this_property": ["Our DFT code, r²SCAN single point, 2 runs (8 atoms): 8 s (50 k-points) and 11 s (162 k-points) on 4 vCPUs (AMD EPYC).", "Our DFT code, r²SCAN single point with band energies, 3 runs (8 atoms, 50 k-points): from 12 s (bands at 19 k-points) to 16 s (bands at 41 k-points) on 4 vCPUs (AMD EPYC), summing to 41 s.", "Our DFT code, HSE06 single point with band energies (8 atoms, 50 k-points, bands at 3 k-points): 2.4 min on 16 vCPUs (Intel Xeon).", "Our DFT code, r²SCAN single point with band energies (8 atoms, 4×4×4 k-mesh, bands at 4 k-points): 8 s on 4 vCPUs (Intel Xeon).", "Our DFT code, r²SCAN DFPT Γ-point phonons, permittivity and Born charges with their ground state (8 atoms, 4×4×4 k-mesh, further k-points of its own for the field's response): 45 s on 16 vCPUs (Intel Xeon).", "pydefect, finite-size charge corrections, 30 runs: 1 to 4 s each on 4 vCPUs, summing to 80 s.", "Its runs, timed or not, include those on the perfect crystal, and any on an element, but not those behind its hull of competing phases."]}}